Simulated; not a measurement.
{"formula": "RbNbO(P2O7)", "space_group": "P2_1/c", "property": "electric field gradients and quadrupole couplings", "method": {"name": "r²SCAN", "program": "dft", "known_error": "In our tests on 74 crystals, 83 quadrupole couplings of various elements lay typically 10% from the measured ones, and within 25% four times in five, though small ones can be far off."}, "notes": ["The gradients are for atoms at rest. Vzz is the tensor's principal value of largest size. A coupling is the size of eQVzz/h, for the isotope's tabulated quadrupole moment Q (Stone, IAEA, INDC(NDS)-0833, 2021). A site's number counts its element's sites in the structure's order.", "The remaining notes are on the crystal's structure and ground state.", "A real form can lie above another if it is made at high pressure or temperature. DFT can also misrank two forms, as r²SCAN puts rutile above anatase, and hcp Co above bcc.", "In a wide-gap oxide of Ti, V, Nb, Ta, Mo or W, the gap in r²SCAN is typically 0 to 15% below the measured edge of absorption, by our tests."], "caution": "Some of these results are doubtful; see the notes after them.", "values": {"sites": {"Rb": {"Vzz_1e21_V_per_m2": 3.77, "asymmetry": 0.18, "isotope": "87Rb", "quadrupole_coupling_size_MHz": 12.2, "highest_NQR_line_MHz": 6.12}, "Nb": {"Vzz_1e21_V_per_m2": -6.21, "asymmetry": 0.18, "Vzz_axis": "towards a neighbouring O", "isotope": "93Nb", "quadrupole_coupling_size_MHz": 48.1, "highest_NQR_line_MHz": 7.99}, "P1": {"Vzz_1e21_V_per_m2": -5.63, "asymmetry": 0.87}, "P2": {"Vzz_1e21_V_per_m2": 4.65, "asymmetry": 0.82}, "O1": {"Vzz_1e21_V_per_m2": 13.1, "asymmetry": 0.43, "isotope": "17O", "quadrupole_coupling_size_MHz": 8.14, "highest_NQR_line_MHz": 2.36}, "O2": {"Vzz_1e21_V_per_m2": 9.84, "asymmetry": 0.14, "isotope": "17O", "quadrupole_coupling_size_MHz": 6.09, "highest_NQR_line_MHz": 1.82}, "O3": {"Vzz_1e21_V_per_m2": 7.49, "asymmetry": 0.03, "isotope": "17O", "quadrupole_coupling_size_MHz": 4.64, "highest_NQR_line_MHz": 1.39}, "O4": {"Vzz_1e21_V_per_m2": 9.89, "asymmetry": 0.25, "isotope": "17O", "quadrupole_coupling_size_MHz": 6.12, "highest_NQR_line_MHz": 1.81}, "O5": {"Vzz_1e21_V_per_m2": 9.19, "asymmetry": 0.08, "isotope": "17O", "quadrupole_coupling_size_MHz": 5.69, "highest_NQR_line_MHz": 1.7}, "O6": {"Vzz_1e21_V_per_m2": 9.95, "asymmetry": 0.16, "isotope": "17O", "quadrupole_coupling_size_MHz": 6.16, "highest_NQR_line_MHz": 1.84}, "O7": {"Vzz_1e21_V_per_m2": 9.93, "asymmetry": 0.22, "isotope": "17O", "quadrupole_coupling_size_MHz": 6.14, "highest_NQR_line_MHz": 1.83}, "O8": {"Vzz_1e21_V_per_m2": -4.71, "asymmetry": 0.07, "isotope": "17O", "quadrupole_coupling_size_MHz": 2.92, "highest_NQR_line_MHz": 0.874}}}, "structure": {"cell": {"a": 5.206, "b": 12.035, "c": 13.001, "beta": 113.3}, "sites": [["Rb", "4e", 0.1999, 0.1279, 0.4585], ["Nb", "4e", 0.4188, 0.1119, 0.1756], ["P", "4e", 0.0964, 0.7009, 0.8368], ["P", "4e", 0.1186, 0.0688, 0.87], ["O", "4e", 0.0731, 0.1794, 0.7959], ["O", "4e", 0.0819, 0.2108, 0.1369], ["O", "4e", 0.1354, 0.5975, 0.9025], ["O", "4e", 0.172, 0.5231, 0.6526], ["O", "4e", 0.2779, 0.1069, 0.9871], ["O", "4e", 0.2725, 0.513, 0.3249], ["O", "4e", 0.3713, 0.7454, 0.346], ["O", "4e", 0.465, 0.621, 0.1809]], "relaxed_in": "r²SCAN", "starting_structure": "a calculated one from the Materials Project"}, "ground_state": {"method": "r²SCAN", "program": "dft", "energy_above_hull_meV_per_atom": 14, "magnetic_order": "none"}, "notes_on_the_results": {"notes": ["By Löwdin's projections, Nb's d orbitals hold 2.99 electrons, and dxy + dx²−y² − (dxz + dyz)/2 − dz² is −0.32, with z along the axis of Vzz. These counts move charge from anions to cations, so they compare only between sites with like neighbours, and to about 0.03 electron. A positive imbalance makes Vzz more positive, but uneven p orbitals, which aren't counted, often outweigh it.", "Where the asymmetry is near 1, Vzz's sign and axis say little.", "The remaining notes are on the crystal's structure and ground state.", "The crystal lies 14 meV per atom above another structure of this formula, one from OQMD in space group C2/m."]}, "run_times": {"this_property": ["r²SCAN single point with electric field gradients (48 atoms, 63 k-points): 25 s on 16 vCPUs (AMD EPYC).", "r²SCAN single point (48 atoms, 63 k-points): 48 s on 16 vCPUs (AMD EPYC).", "Together these used 19 vCPU-minutes."]}}